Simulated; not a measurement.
{"formula": "SrB12H12", "space_group": "P31c", "property": "Seebeck coefficient against doping and temperature", "of": {"carriers": "holes"}, "method": {"name": "Boltzmann equation at a constant relaxation time, on r²SCAN's bands with spin–orbit coupling", "program": "The DFT code and BoltzTraP2 26.3.1", "known_error": "In our only tests with gaps over 1 eV in r²SCAN, on three oxides and TiCoSb, whose gaps reach 2.2 eV, it fell short of all 14 measured coefficients, typically by a third. Our checks add no k-points between the lines that a note describes, so a value can occasionally be off by several times what they show, above all where many bands cross near an edge, as in a supercell."}, "notes": ["Each mass is that of one parabolic band with as many holes and the same conductivity or Seebeck coefficient.", "The values without an axis are for grains of all orientations side by side.", "While one sign of carrier conducts, the coefficient depends on how the relaxation time changes with energy, and not on its length. The second set of values has scattering in proportion to the density of states, which in doped crystals missed measurements by more, nearly always falling short, and sometimes had the wrong sign.", "Doping only moves the Fermi level in the static crystal's bands, which is crude at 10²¹ per cm³. Phonon drag and polarons are left out, and whether the crystal can be so doped or so heated isn't calculated.", "The remaining notes are on the crystal's structure and ground state.", "The gap in r²SCAN is typically 20 to 30% too narrow, by our tests."], "caution": "Some of these results are doubtful; see the notes after them.", "structure": {"cell": {"a": 7.039, "c": 11.436}, "sites": [["Sr", "2b", "1/3", "2/3", -0.0002], ["B", "6c", 0.0724, 0.4723, 0.3441], ["B", "6c", 0.137, 0.7327, 0.4003], ["B", "6c", 0.1721, 0.5451, 0.4888], ["B", "6c", 0.2128, 0.7084, 0.2552], ["H", "6c", 0.0005, 0.7801, 0.9217], ["H", "6c", 0.0614, 0.4585, 0.573], ["H", "6c", 0.1119, 0.4466, 0.8207], ["H", "6c", 0.1266, 0.7392, 0.1727]], "relaxed_in": "r²SCAN", "starting_structure": "a calculated one from the Materials Project"}, "values": {"net_doping_per_cm3": [1e+18, 1e+19, 1e+20, 1e+21], "seebeck_coefficient_microvolt_per_K": {"300 K": [802, 603, 405, 208], "600 K": [845, 646, 448, 248], "900 K": [870, 672, 474, 274]}, "seebeck_coefficient_with_scattering_by_density_of_states_microvolt_per_K": {"300 K": [779, 580, 383, 192], "600 K": [841, 643, 444, 246], "900 K": [870, 672, 473, 274]}, "seebeck_coefficient_by_axis_microvolt_per_K": {"a": {"300 K": [802, 603, 405, 207], "600 K": [844, 646, 447, 247], "900 K": [872, 674, 475, 276]}, "c": {"300 K": [801, 603, 405, 209], "600 K": [846, 648, 449, 250], "900 K": [868, 669, 470, 271]}}, "conductivity_over_relaxation_time_1e18_per_ohm_m_s": {"300 K": [0.0044, 0.044, 0.44, 4.0], "600 K": [0.0028, 0.028, 0.28, 2.7], "900 K": [0.0021, 0.021, 0.21, 2.0]}, "conductivity_over_relaxation_time_by_axis_1e18_per_ohm_m_s": {"a": {"300 K": [0.0043, 0.043, 0.42, 4.0], "600 K": [0.0027, 0.027, 0.27, 2.6], "900 K": [0.002, 0.02, 0.2, 1.9]}, "c": {"300 K": [0.0046, 0.046, 0.46, 4.2], "600 K": [0.003, 0.03, 0.3, 2.9], "900 K": [0.0022, 0.022, 0.22, 2.1]}}, "fermi_level_below_the_valence_band_top_eV": {"300 K": [-0.19, -0.13, -0.07, -0.01], "600 K": [-0.43, -0.31, -0.19, -0.07], "900 K": [-0.68, -0.5, -0.32, -0.14]}, "conductivity_mass_in_electron_masses": {"300 K": [6.4, 6.4, 6.5, 7.0], "600 K": [10, 10, 10, 11], "900 K": [14, 14, 14, 14]}, "seebeck_mass_in_electron_masses": {"300 K": [11, 11, 11, 10], "600 K": [7.6, 7.6, 7.6, 7.2], "900 K": [6.2, 6.2, 6.2, 5.9]}, "highest_power_factor_over_relaxation_time_1e10_W_per_m_K2_s": {"300 K": 17, "600 K": 16, "900 K": 15}, "doping_at_that_power_factor_per_cm3": {"300 K": 1e+21, "600 K": 1e+21, "900 K": 1e+21}, "seebeck_coefficient_at_that_power_factor_microvolt_per_K": {"300 K": 208, "600 K": 248, "900 K": 274}, "gap_of_these_bands_eV": 6.38}, "ground_state": {"method": "r²SCAN", "program": "dft", "energy_above_hull_meV_per_atom": 0, "magnetic_order": "none"}, "notes_on_the_results": {"notes": ["The holes are so heavy that they may hop rather than move in bands, which the calculation assumes.", "The bands have a gap of 6.38 eV, against a gap of 6.38 eV without spin–orbit coupling.", "Within 0.3 eV of their top, the valence bands have maxima at a point near k = (0.3, −0.08, 0.14) (one valley), at a point near k = (0.15, 0.15, 0.03) (one valley, 0.03 eV lower), at a point near k = (0.67, −0.33, 0.36) (2 valleys, shared by 2 bands, 0.04 eV lower), at a point near k = (0.13, 0.12, 0.19) (one valley, 0.05 eV lower) and further off at other points. Here k is in the reciprocal axes of the conventional cell. Valleys with a barrier of under 15 meV between them count as one. Where two bands cross, the interpolation can make the crossing look like a valley.", "The sums count the calculated bands' states within 1.2 eV of the band edges, with BoltzTraP2's limit on the Fermi function's argument (fd._FD_XMAX) set to 60. For the second set, our script finds the mean squared velocity at each energy in bins of 0.005 meV, on up to eight randomly shifted k-meshes.", "BoltzTraP2 interpolated the bands from 160 k-points that symmetry leaves distinct, and misses further points near the edges by about 2 meV. The crystal's lattice planes lie up to 11.4 Å apart, so each k-point near a band edge was put on a line of 12 across the zone, at right angles to those planes. As a check, the sums were repeated with lines of half as many, and with a Fourier series that is smoother from one line to the next, each time with other random shifts. That changes the given tables of Seebeck coefficients and conductivities by 5% or less, with a coefficient's size taken as at least 86 μV/K and at most 500.", "The highest power factor is sought among the dopings of 10¹⁷ to 10²¹ per cm³ that give the coefficient the carriers' own sign, and leave the Fermi level within 0.5 eV of the gap. At 300, 600 and 900 K it is still rising at one of those limits."]}, "run_times": {"this_property": ["r²SCAN+SOC single point with band energies, 2 runs (50 atoms, 32 k-points): 35 s (bands at 16 k-points) and 88 s (bands at 68 k-points) on 16 vCPUs (AMD EPYC).", "r²SCAN+SOC single point with band energies (50 atoms, 32 k-points, bands at 118 k-points): 4.9 min on 16 vCPUs (Intel Xeon).", "BoltzTraP2, band interpolation and Boltzmann transport, 3 runs (50 atoms, 60 bands): from 59 s (82 irreducible k-points) to 71 s (160 irreducible k-points) on 4 vCPUs (AMD EPYC), summing to 3.3 min.", "BoltzTraP2, band interpolation and search for valleys (50 atoms, 60 bands, 48 irreducible k-points): 2 s on 4 vCPUs (Intel Xeon).", "Together these used 2.1 vCPU-hours."]}}